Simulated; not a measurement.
{"material": "amorphous Sb₅Se₇₂Te₂₃", "nominal_atomic_percent": {"Sb": 5.0, "Se": 72.0, "Te": 23.0}, "how_its_cells_were_made": "A learned potential (a NEP) cooled 6 melts of about 100 atoms (starting temperature 1200 K) at 0.7 K/ps, under 0.3 GPa, and another, PET-MAD, annealed them. VASP, in r²SCAN+rVV10 without spin, then relaxed each glass's atoms and volume at 0 K. The melts were cooled under a load, which was chosen to bring six trial glasses near their measured densities. So fast a quench leaves more disorder than a real glass has, and the composition may really crystallise or unmix.", "cell": "Number 5 of 6. One cell's values scatter about the glass's.", "atoms_in_the_cell": {"Sb": 4, "Se": 71, "Te": 23}, "structure": {"method": "A learned potential's quench, last relaxed in r²SCAN+rVV10 by our DFT code.", "cubic_cell_side_angstrom": 14.743, "positions_angstrom": {"Sb": [[14.31, 1.36, 13.97], [5.94, 8.5, 11.34], [1.08, 12.93, 14.19], [11.19, 10.03, 9.2]], "Se": [[12.71, 7.08, 0.07], [3.95, 13.61, 11.83], [2.76, 11.49, 3.77], [13.86, 0.25, 1.74], [8.79, 7.68, 1.59], [8.9, 8.06, 10.67], [9.28, 11.88, 10.33], [3.23, 3.83, 9.21], [9.93, 1.06, 8.28], [3.66, 7.82, 0.86], [11.97, 3.52, 0.98], [13.92, 4.1, 11.29], [8.93, 2.49, 1.23], [9.51, 0.45, 4.14], [6.85, 4.83, 10.35], [8.86, 1.34, 11.5], [6.68, 11.0, 13.4], [1.61, 1.96, 3.13], [0.31, 1.66, 8.59], [2.23, 11.98, 12.06], [12.2, 7.33, 12.55], [7.0, 10.46, 8.69], [11.85, 0.92, 6.75], [0.52, 5.0, 5.1], [7.44, 5.86, 2.18], [2.02, 0.74, 13.91], [5.2, 1.92, 11.51], [3.22, 13.29, 5.19], [9.16, 14.36, 13.06], [3.09, 2.36, 6.07], [13.06, 10.93, 10.82], [12.46, 10.75, 2.26], [13.67, 4.9, 0.03], [7.72, 8.99, 6.98], [5.53, 13.9, 8.23], [4.21, 14.13, 1.07], [6.42, 7.09, 13.47], [13.09, 8.85, 7.41], [8.53, 2.72, 7.7], [12.66, 11.65, 5.58], [11.32, 4.58, 6.59], [6.78, 5.11, 6.09], [10.61, 12.78, 12.09], [4.02, 9.66, 4.59], [4.83, 6.32, 5.89], [3.08, 9.39, 13.92], [13.85, 3.62, 9.0], [8.56, 6.43, 5.14], [7.07, 1.67, 5.93], [0.28, 10.62, 7.42], [5.19, 3.64, 2.85], [8.99, 4.2, 2.84], [12.32, 10.36, 14.7], [12.75, 8.63, 3.25], [14.08, 13.45, 5.12], [5.7, 6.64, 9.47], [2.95, 2.09, 10.77], [10.09, 6.57, 6.93], [10.78, 13.46, 3.12], [4.78, 2.83, 7.72], [5.41, 2.49, 13.79], [3.62, 8.61, 8.11], [7.87, 0.76, 2.46], [6.05, 0.42, 14.65], [5.59, 12.34, 2.08], [14.62, 10.11, 14.14], [11.7, 14.1, 1.1], [3.32, 8.23, 11.89], [13.69, 13.84, 12.93], [7.13, 14.2, 6.48], [10.76, 2.71, 11.75]], "Te": [[4.81, 11.45, 7.77], [13.11, 2.57, 3.04], [1.72, 6.12, 0.84], [14.21, 8.72, 11.55], [10.95, 12.27, 7.53], [3.91, 1.45, 3.81], [1.24, 5.71, 11.47], [9.36, 5.63, 10.45], [6.2, 12.5, 11.4], [8.86, 7.79, 13.72], [3.72, 5.49, 3.6], [6.2, 9.39, 3.31], [1.25, 7.41, 5.59], [7.67, 12.25, 0.65], [8.12, 10.49, 4.96], [9.86, 4.81, 13.1], [13.47, 7.1, 9.18], [1.81, 9.88, 9.3], [1.24, 13.39, 6.87], [12.78, 5.26, 4.59], [2.52, 4.43, 13.54], [13.18, 14.62, 8.66], [0.59, 8.44, 3.12]]}}, "density": {"method": "The volume that VASP's r²SCAN+rVV10 gave after the learned potential's quench.", "known_error": "It was about 4% under the measured density in 32 chalcogenide glasses and films.", "g_per_cm3": 4.68}, "thermal_conductivity": {"method": "Calculated by the harmonic theory of Allen and Feldman, in r²SCAN+rVV10 without spin, by our plane-wave PAW DFT code. That relaxed the cell's atoms again at its volume, to 0.003 eV/Å, and found its force constants by perturbation theory, at 300 eV and Γ. They were interpolated to 4×4×4 wavevectors, with the long-ranged forces of the Born charges. A mode's diffusivity sums its couplings to the others by the heat flux, and we gave that sum's delta function a Gaussian's standard deviation of 0.31 meV, which is four spacings of the lower half of the modes. The modes have Bose–Einstein statistics, and the structure is frozen at every temperature. Anharmonicity, the long free paths of sound waves, any electrons' heat and a film's interfaces are left out.", "known_error": "It usually reads low, and it failed its check on changes. For about 35 chalcogenide glasses and films at room temperature, it gave a median of about 0.75 of the measured value, and 0.6 to 1.15 for eight in ten. Most bulk selenides read about 0.7, as did Ge₂Sb₂Te₅, the best-measured film, while one laboratory's films and two Te-rich glasses mostly read high. It followed the changes among bulk Ge–Ga–Se glasses, but among like tellurides it did worse than assuming none. Other temperatures are unchecked, and many such glasses soften or crystallise below 600 K.", "at_300_k_w_per_m_k": 0.131, "along_x_y_and_z_at_300_k_w_per_m_k": [0.131, 0.14, 0.124], "by_temperature_w_per_m_k": {"100 K": 0.124, "150 K": 0.128, "200 K": 0.13, "250 K": 0.131, "300 K": 0.131, "400 K": 0.132, "500 K": 0.132, "600 K": 0.132}}, "dielectric_response": {"method": "Perturbation theory in r²SCAN+rVV10 by our DFT code, on one shifted k-point, with the ions' part from the harmonic modes at Γ. One soft mode can dominate that part in a cell.", "known_error": "These weren't checked against measurements, and defect levels in a quenched cell's gap can inflate them. In 99 chalcogenide cells the electronic constant was a median 6% above that of a method in VASP, and the static one 9%.", "electronic_dielectric_constant": 10.0, "static_dielectric_constant": 16.7, "mean_born_charges_e": {"Sb": 2.92, "Se": -0.45, "Te": 0.87}}, "run_times": ["r²SCAN+rVV10 relaxation, perturbation theory with a field and Allen–Feldman sums in our DFT code (98 atoms): 838 s on 16 vCPUs (AMD EPYC)."]}